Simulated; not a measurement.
{"formula": "PrPt4B", "space_group": "P6/mmm", "property": "orbital make-up of the electronic states", "method": {"name": "r²SCAN, with Löwdin's projections of the states", "program": "our DFT code", "known_error": "In our tests on 61 crystals, our DFT code and VASP agreed within 0.05 eV on a centre and 1 point on a share nine times in ten, but another choice of orbitals often changes a share by 10 to 60% of itself, and typically moves a centre by 0.1 eV, or by 0.3 for an early metal's d and 0.7 for a metal's p."}, "notes": ["Our DFT code projects the states on free atoms' orbitals, made orthogonal by Löwdin's method, and our own script averages over energy, so counts and shares are approximate.", "A shell's centre is the mean energy of the middle 80% of its filled states, over all its element's atoms, and its marks are the means around their 10% and 90% points. Its count includes its share of the bonds, so a formally empty shell has one too.", "Energies are from the Fermi level, and states are counted down to −12 eV, or −17 for Pr 5d and B 2p. A shell may have gaps between its marks, so its centre is a mean and needn't be a level. Weight in a distant band can pull a mark far out, and the centre too.", "Densities of states are of both spins, and are converged to about 5%, except beside narrow peaks and in dips. Those at the Fermi level are averaged over about 0.1 eV, so beside a steep edge they take in its tail.", "The rest of the states lies in shells that aren't named, such as most elements' outer s, or in no orbital, as between the atoms. Most metals' empty p shells aren't projected on, so their neighbours' counts and shares take in part of that weight.", "The d shell of Pr is wide enough to take in part of the neighbours' states, so its weight in the filled states and at the Fermi level can be too high.", "These states are calculated without spin–orbit coupling, which would split Pt 5d.", "The remaining notes are on the crystal's structure and ground state.", "Pr is calculated as trivalent, with its 4f electrons held in the core, so their moment and levels are left out. Its PAW file is pslibrary's, regenerated with an added f projector that was set by agreement with VASP.", "The ground state's values with spin–orbit coupling are our DFT code's without it, plus the changes that VASP finds in r²SCAN, since our DFT code can't add it with our PAW files that hold 4f electrons in the core."], "values": {"filled_shells": {"Pr 5d": {"electrons_per_atom": 2.0, "centre_eV": -3.45, "lower_mark_eV": -6.8, "upper_mark_eV": -0.8}, "Pt 5d": {"electrons_per_atom": 8.9, "centre_eV": -3.65, "lower_mark_eV": -6.3, "upper_mark_eV": -1.2}, "B 2p": {"electrons_per_atom": 2.5, "centre_eV": -5.38, "lower_mark_eV": -7.9, "upper_mark_eV": -1.3}}, "states_at_the_fermi_level_per_eV_per_atom": 0.28, "mean_states_per_eV_per_atom_in_ranges_from_the_fermi_level": {"−1.5 to 0 eV": 0.7, "−0.3 to 0 eV": 0.32, "0 to 0.3 eV": 0.29, "0 to 1.5 eV": 0.44}, "shares_at_the_fermi_level_percent": {"Pt 5d": 45, "Pr 5d": 23, "B 2p": 10, "the rest": 23}, "states_at_the_fermi_level_per_eV_per_atom_of_its_element": {"Pr 5d": 0.39, "Pt 5d": 0.19, "B 2p": 0.17}}, "structure": {"cell": {"a": 5.48, "c": 7.656}, "sites": [["Pr", "1a", 0, 0, 0], ["Pr", "1b", 0, 0, 0.5], ["Pt", "2c", "1/3", "2/3", 0], ["Pt", "6i", 0.5, 0, 0.3002], ["B", "2d", "1/3", "2/3", 0.5]], "relaxed_in": "r²SCAN", "starting_structure": "a calculated one from the Materials Project"}, "ground_state": {"method": "r²SCAN", "program": "our DFT code", "energy_above_hull_meV_per_atom": 3, "magnetic_order_without_4f_moments": "none"}, "notes_on_the_results": {"notes": ["Within 1.5 eV of the Fermi level the density of states, per eV and atom and averaged over about 0.1 eV, is highest (1.25) at −1.20 eV. Within 1.5 eV of the Fermi level it is lowest (0.28) at +0.15 eV."]}, "run_times": {"this_property": ["Our DFT code, r²SCAN single point with density of states (12 atoms, 320 k-points, 1,764-point k-mesh for the density of states): 17 s on 16 vCPUs (AMD EPYC)."]}}